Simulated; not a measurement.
{"material": "amorphous SiO₂/largely crystalline HfO₂ with an oxide layer of 75% Ce and 25% Eu", "family": "dipole layers between amorphous silica and largely crystalline hafnia", "design": {"dopant": "Eu", "codopant": "Ce", "share": 75}, "added_cations_1e14_per_cm2": {"Ce": 5.44, "Eu": 1.81}, "method": "Learned potentials made this structure. NEP89 quenched the two films, and PET-MAD relaxed them, and then, with every mass set to 25 u, melted the middle of the stack at 5000 K, held it at 3200 K for 4.5 ps, cooled it to 1400 K in 9 ps and then to 100 K, and relaxed it. r²SCAN in VASP at 420 eV (PAW, Γ point, dipole correction) then relaxed it for up to 12 steps, towards 0.12 eV/Å. Atoms tagged 0 stayed where the potentials put them, and those tagged 2 moved as one body. A threshold shift is the vacuum step of a blank, which is the same stack with a layer of HfO₂, less this stack's. The learned potential is poor for open 4f shells, so it melted Y in place of Eu, and only the DFT relaxation tells the two apart. There Eu is trivalent, with its 4f electrons held in the core, so their levels are left out of the gap. Our DFT code has no PAW file of Eu, Gd or Yb with 4f in the core, so VASP calculated these cells. The undoped ones are our DFT code's.", "check_against_measurements": "This method missed its check: for six elements, differences between mean shifts were 0.32 V off, where 0.25 was allowed and predicting no change gives 0.44. That supports a large change's direction, and not its size. The other quantities are unchecked. No measured shift was compared for Ce. No measured shift was compared for Eu.", "limits": "There is no silicon channel, gate metal or fixed charge, and the layer was put at the interface by hand. The potentials have no explicit long-range electrostatics. PET-MAD's energies favour large dipoles more than r²SCAN's do, so it probably exaggerates differences between layers. The slab's free faces can set its gap. The melt's height is fixed by an assumed volume for each oxide, which the added thickness mostly repeats.", "note": "This is one small glass. Its step scatters from glass to glass by 0.6 to 1.2 V, depending on the layer, so only the mean of many is a prediction. A state's shares are of its weight inside VASP's PAW spheres, and another division would give other shares.", "zero_of_the_shifts": "The blank only adds HfO₂ to HfO₂, which should shift nothing, yet its vacuum step lies 0.26 ± 0.05 V from that of the stack with no layer, for an unknown cause. So the zero of these shifts is unsure by about that much, and those from the blank were mostly more negative than the measured ones.", "threshold_shift_of_all_cells_V": {"mean": -0.483, "standard_error": 0.062, "cells": 123, "mean_from_the_stack_with_no_layer": -0.203}, "r2SCAN": {"vacuum_step_hafnia_less_silica_eV": -0.823, "slab_gap_eV": 0.775, "highest_filled_state_shares": {"O": 0.9, "Si": 0.0, "Hf": 0.08, "Ce": 0.0, "Eu": 0.02}, "lowest_empty_state_shares": {"O": 0.01, "Si": 0.0, "Hf": 0.0, "Ce": 0.99, "Eu": 0.0}, "threshold_shift_V": -0.605, "largest_force_left_eV_per_angstrom": 0.428, "dopants": {"Ce": {"effective_coordination_number": 5.33, "oxygen_bond_angstrom": 2.259, "share_of_its_oxygens_on_Si": 0.42, "share_of_its_oxygens_on_Hf": 0.54}, "Eu": {"effective_coordination_number": 5.59, "oxygen_bond_angstrom": 2.356, "share_of_its_oxygens_on_Si": 0.15, "share_of_its_oxygens_on_Hf": 0.77}}, "Si_O_Si_bridges": 43, "oxygens_on_one_Si": 10, "O_O_bonds": 0}, "structure_from_the_learned_potentials": {"cell_angstrom": [10.5, 10.5, 30.0], "elements": "O Si Si Si O O O Si O O O Si Si O Si O Si Si Si O Si O O Si O O O Si Si O O O O O Si O O Si O O Si O O O O Si O O Si O O O O Si O Si O O O Si Si O O Si O O O O O O O O O O O O O O O Hf O O O Hf O O O Hf O O Hf O Hf O O O O Hf O O O Hf O O Hf O O Hf Hf Hf O O O Hf O Hf O O O O O Hf Hf Hf Hf O O O Hf Hf O O Hf O O O Hf Hf Hf O Hf O O O O O O O Ce Ce Eu O O O O O O Ce Eu O O O Ce O O Ce Ce", "tags": "00111100000110111001000110100110001110100111110011010100111110001101111012212111111212121221211121122221122121122121221212122111122212221121222111111111111111111111111", "positions_angstrom": [[3.377, 3.662, 6.159], [4.443, 4.417, 7.142], [7.34, 6.818, 9.171], [3.584, 1.853, 11.908], [7.81, 1.078, 13.052], [1.772, 6.932, 12.403], [4.053, 10.207, 8.607], [3.452, 9.07, 7.604], [10.32, 10.194, 5.972], [0.429, 7.787, 7.255], [9.6, 4.135, 7.47], [4.398, 8.742, 12.738], [4.864, 10.146, 10.049], [0.727, 4.237, 5.515], [5.706, 9.655, 15.268], [4.388, 0.946, 10.852], [0.353, 6.858, 11.622], [1.226, 7.245, 8.604], [0.24, 4.218, 8.589], [4.23, 9.686, 15.996], [5.361, 7.169, 7.087], [0.87, 9.965, 8.427], [9.397, 2.346, 5.481], [8.684, 10.232, 12.886], [0.805, 1.168, 10.301], [4.699, 8.564, 6.7], [7.974, 9.342, 11.71], [9.644, 3.925, 5.883], [10.428, 0.563, 9.102], [3.127, 9.533, 13.307], [9.034, 0.079, 9.715], [4.219, 6.012, 7.02], [7.773, 5.666, 8.114], [6.551, 6.678, 6.095], [0.597, 1.321, 11.891], [3.205, 3.136, 11.013], [10.093, 3.488, 9.83], [0.819, 9.331, 6.927], [4.466, 2.025, 13.236], [2.749, 7.837, 8.442], [1.814, 3.294, 6.361], [7.244, 6.193, 10.64], [2.112, 1.347, 12.499], [5.678, 9.216, 13.674], [9.662, 6.977, 15.736], [3.152, 6.088, 12.543], [6.019, 4.172, 6.75], [0.948, 5.666, 8.7], [7.889, 9.539, 10.112], [6.447, 10.143, 9.693], [9.992, 1.498, 7.849], [9.601, 7.284, 12.568], [1.41, 1.772, 5.951], [4.146, 4.244, 10.31], [2.364, 9.515, 6.476], [7.235, 5.285, 6.605], [4.31, 7.147, 12.96], [3.552, 5.599, 10.997], [0.605, 7.598, 10.141], [9.798, 3.877, 11.358], [6.936, 4.901, 11.558], [4.112, 3.984, 8.667], [5.928, 7.349, 8.615], [10.37, 1.303, 6.267], [8.196, 3.866, 11.547], [10.397, 2.718, 12.297], [1.483, 3.366, 7.959], [8.234, 8.154, 9.324], [4.622, 8.944, 11.123], [0.075, 5.253, 11.5], [5.681, 4.093, 10.889], [8.346, 4.826, 5.488], [7.181, 5.884, 15.884], [3.447, 5.432, 22.701], [10.446, 0.181, 22.698], [3.216, 0.292, 18.659], [6.946, 7.959, 22.511], [1.232, 6.315, 20.938], [5.628, 6.766, 20.903], [3.209, 9.905, 20.491], [7.241, 7.503, 18.926], [10.083, 9.008, 18.377], [1.914, 1.013, 20.823], [10.447, 3.958, 24.087], [1.866, 8.608, 19.809], [8.695, 2.664, 24.458], [8.749, 0.504, 17.098], [1.696, 1.295, 22.981], [6.696, 8.554, 15.962], [5.196, 7.917, 24.466], [3.447, 3.956, 24.084], [8.669, 1.42, 20.8], [5.198, 1.294, 22.981], [5.848, 4.126, 20.538], [5.035, 9.48, 20.873], [1.843, 6.126, 16.936], [3.445, 2.705, 22.497], [6.902, 2.367, 20.291], [4.655, 8.159, 18.327], [1.7, 5.104, 24.518], [3.446, 0.178, 22.695], [8.696, 6.55, 22.998], [1.696, 2.664, 24.452], [4.325, 6.345, 16.408], [9.827, 2.306, 16.474], [8.697, 10.361, 24.515], [10.447, 5.434, 22.705], [6.767, 8.732, 20.48], [10.446, 9.214, 24.093], [10.46, 7.829, 20.153], [5.072, 1.692, 20.852], [5.197, 2.663, 24.453], [10.439, 2.709, 22.5], [7.066, 4.019, 16.893], [5.197, 5.103, 24.516], [10.416, 5.55, 16.949], [10.438, 7.961, 22.512], [8.694, 7.918, 24.473], [6.138, 0.706, 15.483], [6.945, 2.707, 22.498], [8.857, 6.493, 20.942], [8.696, 1.297, 22.983], [10.36, 4.752, 20.559], [5.199, 6.546, 22.994], [6.948, 3.956, 24.086], [7.01, 10.498, 19.319], [8.896, 9.154, 20.595], [8.694, 9.306, 14.217], [1.865, 1.904, 19.023], [3.447, 9.212, 24.09], [6.949, 5.432, 22.703], [1.698, 10.359, 24.512], [7.075, 5.649, 20.092], [5.196, 10.359, 24.513], [1.694, 7.918, 24.465], [8.698, 5.105, 24.519], [6.068, 7.076, 17.268], [8.975, 0.167, 19.212], [6.947, 9.212, 24.092], [5.393, 3.394, 15.853], [1.697, 6.547, 22.995], [6.948, 0.179, 22.698], [3.444, 7.957, 22.51], [8.45, 4.036, 20.275], [9.045, 4.085, 17.426], [10.277, 6.071, 18.896], [8.115, 2.867, 15.406], [3.06, 1.898, 16.039], [6.496, 2.396, 14.035], [3.179, 4.548, 15.899], [4.826, 1.431, 17.385], [6.626, 2.531, 18.26], [6.272, 5.279, 18.247], [3.5, 3.017, 18.496], [1.42, 3.608, 20.08], [1.51, 9.153, 16.093], [6.836, 5.327, 13.105], [2.412, 0.36, 14.85], [3.818, 3.744, 20.584], [10.241, 0.099, 12.5], [0.041, 1.656, 18.341], [0.789, 3.813, 16.201], [8.053, 7.003, 14.142], [3.068, 5.005, 13.765], [0.253, 0.915, 15.345], [2.876, 8.096, 17.429], [9.818, 9.393, 16.22]]}, "structure_after_r2SCAN": {"cell_angstrom": [10.5, 10.5, 30.0], "elements": "O Si Si Si O O O Si O O O Si Si O Si O Si Si Si O Si O O Si O O O Si Si O O O O O Si O O Si O O Si O O O O Si O O Si O O O O Si O Si O O O Si Si O O Si O O O O O O O O O O O O O O O Hf O O O Hf O O O Hf O O Hf O Hf O O O O Hf O O O Hf O O Hf O O Hf Hf Hf O O O Hf O Hf O O O O O Hf Hf Hf Hf O O O Hf Hf O O Hf O O O Hf Hf Hf O Hf O O O O O O O Ce Ce Eu O O O O O O Ce Eu O O O Ce O O Ce Ce", "tags": "00111100000110111001000110100110001110100111110011010100111110001101111012212111111212121221211121122221122121122121221212122111122212221121222111111111111111111111111", "positions_angstrom": [[3.377, 3.662, 6.159], [4.443, 4.417, 7.142], [7.366, 6.85, 9.136], [3.656, 1.874, 11.877], [7.843, 1.226, 12.764], [1.868, 6.959, 12.384], [4.053, 10.207, 8.607], [3.452, 9.07, 7.604], [10.32, 10.194, 5.972], [0.429, 7.787, 7.255], [9.6, 4.135, 7.47], [4.52, 8.808, 12.64], [4.915, 10.18, 9.994], [0.727, 4.237, 5.515], [5.927, 9.83, 15.057], [4.477, 0.972, 10.835], [0.449, 6.921, 11.608], [1.226, 7.245, 8.604], [0.24, 4.218, 8.589], [4.478, 9.814, 15.812], [5.361, 7.169, 7.087], [0.87, 9.965, 8.427], [9.397, 2.346, 5.481], [8.692, 10.362, 12.702], [0.819, 1.257, 10.24], [4.699, 8.564, 6.7], [7.964, 9.35, 11.63], [9.644, 3.925, 5.883], [10.428, 0.563, 9.102], [3.304, 9.673, 13.196], [9.04, 0.112, 9.716], [4.219, 6.012, 7.02], [7.773, 5.666, 8.114], [6.551, 6.678, 6.095], [0.653, 1.39, 11.836], [3.296, 3.178, 11.016], [10.062, 3.556, 9.849], [0.819, 9.331, 6.927], [4.48, 2.028, 13.254], [2.749, 7.837, 8.442], [1.814, 3.294, 6.361], [7.356, 6.264, 10.628], [2.173, 1.363, 12.408], [5.861, 9.286, 13.498], [9.876, 7.3, 15.535], [3.269, 6.142, 12.507], [6.019, 4.172, 6.75], [0.948, 5.666, 8.7], [7.888, 9.561, 10.026], [6.48, 10.205, 9.578], [9.992, 1.498, 7.849], [9.726, 7.463, 12.513], [1.41, 1.772, 5.951], [4.207, 4.287, 10.288], [2.364, 9.515, 6.476], [7.235, 5.285, 6.605], [4.404, 7.227, 12.926], [3.628, 5.654, 10.953], [0.646, 7.629, 10.126], [9.835, 3.942, 11.385], [6.984, 4.982, 11.532], [4.112, 3.984, 8.667], [5.928, 7.349, 8.615], [10.37, 1.303, 6.267], [8.236, 3.927, 11.627], [10.502, 2.798, 12.302], [1.483, 3.366, 7.959], [8.253, 8.197, 9.217], [4.724, 8.938, 11.021], [0.075, 5.335, 11.542], [5.76, 4.155, 10.83], [8.346, 4.826, 5.488], [7.398, 6.177, 15.612], [3.791, 6.088, 22.336], [10.79, 0.837, 22.332], [3.553, 0.754, 18.442], [7.29, 8.615, 22.145], [1.602, 6.852, 20.563], [5.947, 7.402, 20.561], [3.476, 10.435, 20.279], [7.571, 7.93, 18.624], [10.308, 9.471, 18.055], [2.272, 1.647, 20.465], [10.791, 4.614, 23.721], [2.111, 9.178, 19.516], [9.039, 3.32, 24.093], [9.056, 0.917, 16.672], [2.04, 1.951, 22.615], [6.938, 8.759, 15.745], [5.54, 8.573, 24.101], [3.791, 4.612, 23.718], [8.891, 1.93, 20.39], [5.542, 1.95, 22.615], [6.143, 4.788, 20.268], [5.346, 10.148, 20.531], [2.13, 6.436, 16.665], [3.789, 3.361, 22.132], [7.258, 3.1, 20.037], [4.974, 8.513, 18.144], [2.044, 5.76, 24.152], [3.79, 0.834, 22.329], [9.04, 7.206, 22.632], [2.04, 3.32, 24.086], [4.608, 6.542, 16.4], [10.17, 2.61, 16.099], [9.041, 11.017, 24.149], [10.791, 6.09, 22.34], [6.999, 9.266, 20.086], [10.79, 9.87, 23.728], [10.716, 8.392, 19.81], [5.455, 2.323, 20.475], [5.54, 3.319, 24.087], [10.783, 3.365, 22.134], [7.434, 4.349, 16.605], [5.541, 5.759, 24.151], [10.727, 5.905, 16.681], [10.782, 8.617, 22.146], [9.038, 8.574, 24.107], [6.349, 0.883, 15.261], [7.289, 3.363, 22.133], [9.226, 7.085, 20.612], [9.04, 1.953, 22.618], [10.736, 5.298, 20.247], [5.543, 7.202, 22.629], [7.292, 4.612, 23.72], [7.224, 10.799, 18.679], [9.12, 9.714, 20.216], [8.731, 9.53, 14.084], [2.224, 2.378, 18.575], [3.791, 9.868, 23.724], [7.292, 6.088, 22.337], [2.042, 11.015, 24.146], [7.449, 6.23, 19.849], [5.539, 11.015, 24.147], [2.038, 8.574, 24.099], [9.042, 5.761, 24.153], [6.328, 7.376, 17.097], [9.163, 0.664, 18.793], [7.291, 9.868, 23.727], [5.741, 3.588, 15.684], [2.041, 7.203, 22.629], [7.291, 0.835, 22.332], [3.788, 8.613, 22.144], [8.804, 4.639, 20.006], [9.401, 4.393, 17.039], [10.569, 6.563, 18.553], [8.385, 3.165, 15.068], [3.284, 2.147, 16.089], [6.652, 2.608, 13.849], [3.463, 4.682, 15.875], [5.37, 1.623, 17.366], [7.119, 2.935, 18.017], [6.776, 5.634, 18.005], [3.86, 3.575, 18.114], [1.666, 4.131, 19.55], [1.814, 9.461, 15.942], [6.816, 5.422, 13.059], [2.806, 0.649, 14.74], [4.056, 4.443, 20.203], [10.263, 0.154, 12.348], [0.388, 1.987, 17.949], [1.178, 4.102, 15.98], [8.121, 7.272, 13.952], [3.26, 5.031, 13.687], [0.605, 1.2, 14.992], [3.152, 8.34, 17.269], [10.135, 9.706, 15.902]]}, "run_times": ["melt and quench of 2 cells with the learned potential PET-MAD, 64 runs (167 atoms): 2,068 to 5,262 s each on 4 vCPUs (AMD EPYC, Intel Xeon).", "r²SCAN relaxation in VASP, 128 runs (167 atoms): 1,281 to 13,931 s each on 16 vCPUs (AMD EPYC, Intel Xeon).", "HSE06 single point in VASP, 4 runs (167 atoms): 1,666 to 3,541 s each on 16 vCPUs (AMD EPYC, Intel Xeon)."]}